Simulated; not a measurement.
{"formula": "Cs2CdPdF6", "space_group": "I4/mmm", "property": "spin–orbit splittings at the band edges", "method": {"name": "r²SCAN with spin–orbit coupling", "program": "dft", "known_error": "In our tests on 11 semiconductors with no atom heavier than tellurium, r²SCAN's split-off energies were typically 5% under the measured ones (in Carrier and Wei, arXiv:cond-mat/0403409), while its gaps are usually too narrow, and its spin splittings have had only one test against measurement (Sakano et al., arXiv:1205.3005)."}, "notes": ["The bands, and so the gap, were made self-consistent with spin–orbit coupling, with no atom moved.", "The crystal has an inversion, which with time reversal keeps every level twofold, so no band's spins are split.", "Coordinates of k are in the reciprocal axes of the conventional cell.", "The remaining notes are on the crystal's structure and ground state.", "In our tests on compounds of Rh, Ir, Pd, Pt or Au with oxygen or a halogen, the gap in r²SCAN was typically 30 to 50% narrower than HSE06's, which may itself be too wide."], "caution": "Some of these results are doubtful; see the notes after them.", "structure": {"cell": {"a": 6.051, "c": 10.178}, "sites": [["Cs", "4d", 0, 0.5, 0.25], ["Cd", "2a", 0, 0, 0], ["Pd", "2b", 0, 0, 0.5], ["F", "4e", 0, 0, 0.2063], ["F", "8h", 0.2678, 0.2678, 0]], "relaxed_in": "r²SCAN", "starting_structure": "a calculated one from the Alexandria database"}, "values": {"r²SCAN_gap_without_the_coupling_eV": 1.51, "r²SCAN_gap_with_the_coupling_eV": 1.48, "valence_top_at": "Γ", "conduction_bottom_at": "zone-boundary point k = (0.5, 0.5, 0.5)", "valence_spin_splitting_meV": 0, "valence_spin_splitting_coefficient_α_eV_Å": 0, "conduction_spin_splitting_meV": 0, "conduction_spin_splitting_coefficient_α_eV_Å": 0}, "ground_state": {"method": "r²SCAN", "program": "dft", "energy_above_hull_meV_per_atom": 42, "magnetic_order": "none"}, "notes_on_the_results": {"notes": ["Without the coupling, the valence edge at Γ has three levels within 538 meV. With it, the second pair of levels there lies 464 meV lower than the first, and the third 731 meV lower. The closest fit to one threefold level has a split-off energy of 344 meV. That doesn't count as a value, since levels so far apart may be unrelated, and fit by chance.", "Without the coupling, the conduction edge isn't a threefold level that lies clear of the other bands, so it gets no split-off energy."]}, "run_times": {"this_property": ["r²SCAN+SOC single point with band energies (10 atoms, 75 k-points, with a search for the band edges over many further k-points): 16 s on 16 vCPUs (Intel Xeon)."]}}